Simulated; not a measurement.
{"formula": "Ce2US6", "space_group": "Immm", "property": "magnetic ground state among collinear orders", "method": {"name": "r²SCAN", "program": "dft", "known_error": "On compounds of Ce, Yb and the actinides in our tests, it told rightly whether a magnet has a net moment or is an antiferromagnet in 29 of 41, and gave moments to 30 of 43 that have no magnetic order. Its competing phases and elements may have used any of our builds. Put on one zero, their energies agreed within 0.13 meV per atom in nine of ten, but about one magnetic run in fifty ended in another state."}, "notes": ["The moments are spins alone, and a site's is that within a sphere whose radius is about 0.4 of its atom's shortest bond.", "A label such as S2 counts that element's sites, in the structure's order.", "The values with spin–orbit coupling rest on a further run, with no atom moved and the spins started along c. All the others leave it out. A small change in an actinide's spin doesn't show that the coupling matters little.", "r²SCAN leaves the 4f electron of trivalent Ce at the Fermi level, which can make an insulator a metal. A partly filled 4f shell has several states in r²SCAN, and a calculation can end in one that is up to 0.1 eV per atom above the lowest.", "A partly filled 5f shell has several states in r²SCAN, and a calculation can end in one that is up to 0.1 eV per atom above the lowest, with another gap and another ranking of the magnetic orders.", "The moments on uranium are the spins alone, without the orbital moment, which opposes the spin and is usually as large or larger. The real moments on uranium, and their order, may be quite different, or they may vanish.", "r²SCAN puts the filled 5f levels of uranium too high and the empty ones too low, so the real gap may be much wider than r²SCAN's."], "caution": "Some of these results are doubtful; see the notes after them.", "structure": {"cell": {"a": 4.69, "b": 6.535, "c": 13.709}, "sites": [["Ce", "4i", 0, 0, 0.3348], ["U", "2a", 0, 0, 0], ["S", "4h", 0, 0.2568, 0.5], ["S", "8l", 0, 0.2492, 0.1641]], "relaxed_in": "r²SCAN", "starting_structure": "a calculated one from the Alexandria database"}, "values": {"magnetic_order": "antiferromagnetic", "kind_of_order_is_decided_in_this_method": true, "net_moment_μB_per_formula_unit": 0.0, "site_moments_μB": {"Ce": [0.07, -0.07], "U": [1.79, -1.79], "S2": [0.03, -0.03]}, "with_spin_orbit": {"sizes_of_spin_moments_μB": {"U": 1.6}}, "without_it_on_the_same_k_points": {"sizes_of_spin_moments_μB": {"U": 1.77}}, "list_of_orders": [{"order": "the ground state's order (spins opposed in all of the U–U pairs at 4.69 Å, all at 6.54 Å and half at 7.95 Å)", "energy_meV_per_magnetic_atom": -14.8}, {"order": "parallel spins", "energy_meV_per_magnetic_atom": 0}, {"order": "spins opposed in none of the U–U pairs at 4.69 Å, none at 6.54 Å and all at 7.95 Å", "energy_meV_per_magnetic_atom": 6.8}, {"order": "spins opposed in none of the U–U pairs at 4.69 Å, all at 6.54 Å and half at 7.95 Å", "energy_meV_per_magnetic_atom": 10.0}]}, "ground_state": {"method": "r²SCAN", "program": "dft", "energy_above_hull_meV_per_atom": 41}, "notes_on_the_results": {"notes": ["By their coarse meshes of k-points, the list's energies can be several meV off.", "Spins are opposed in all of the U–U pairs at 4.69 Å and in all at 6.54 Å. The spins form alternating (110) layers, 3.8 Å apart.", "This is the lowest state found from six collinear starts. The list's distances and energies, per U, are from rougher runs with fewer k-points, on the structure relaxed from parallel spins. With the full k-points, this state lies 15.0 meV per U below parallel spins. Relaxing the crystal in its magnetic order failed or led to another order, so its structure is not its own minimum. The list leaves out further states, from +30 up.", "Its Ce comes out tetravalent, with no moment, which is doubtful in a compound without N, O, F or Cl: in our tests Ce was trivalent in all 30 such compounds that had a gap and a measured structure, though most of their formulas ask for that. So the real crystal, if it exists, may have moments on Ce, and then a narrower gap or none, whatever the method's usual error."]}}